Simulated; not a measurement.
{"material": "amorphous SiO₂/largely crystalline HfO₂ with an oxide layer of 75% Be and 25% Ca", "family": "dipole layers between amorphous silica and largely crystalline hafnia", "design": {"dopant": "Be", "codopant": "Ca", "share": 25}, "added_cations_1e14_per_cm2": {"Be": 5.44, "Ca": 1.81}, "method": "Learned potentials made this structure. NEP89 quenched the two films, and PET-MAD relaxed them, and then, with every mass set to 25 u, melted the middle of the stack at 5000 K, held it at 3200 K for 4.5 ps, cooled it to 1400 K in 9 ps and then to 100 K, and relaxed it. r²SCAN at 500 eV (PAW, Γ point, dipole correction) then relaxed it for up to 12 steps, towards 0.12 eV/Å. Atoms tagged 0 stayed where the potentials put them, and those tagged 2 moved as one body. The undoped stacks' and crystalline oxides' values were calculated beforehand in the DFT code, with the same PAW files. A threshold shift is the vacuum step of a blank, which is the same stack with a layer of HfO₂, less this stack's.", "check_against_measurements": "This method missed its check: for six elements, differences between mean shifts were 0.32 V off, where 0.25 was allowed and predicting no change gives 0.44. That supports a large change's direction, and not its size. The other quantities are unchecked. No measured shift was compared for Be. No measured shift was compared for Ca.", "limits": "There is no silicon channel, gate metal or fixed charge, and the layer was put at the interface by hand. The potentials have no explicit long-range electrostatics. PET-MAD's energies favour large dipoles more than r²SCAN's do, so it probably exaggerates differences between layers. The slab's free faces can set its gap. The melt's height is fixed by an assumed volume for each oxide, which the added thickness mostly repeats.", "note": "This is one small glass. Its step scatters from glass to glass by 0.6 to 1.2 V, depending on the layer, so only the mean of many is a prediction. A state's shares are as the DFT code divides it among the atoms, and another division would give other shares.", "zero_of_the_shifts": "The blank only adds HfO₂ to HfO₂, which should shift nothing, yet its vacuum step lies 0.26 ± 0.05 V from that of the stack with no layer, for an unknown cause. So the zero of these shifts is unsure by about that much, and those from the blank were mostly more negative than the measured ones. This layer's mean shift is negative from the blank and positive from the stack with no layer, so the calculation doesn't show which way it moves a threshold.", "threshold_shift_of_all_cells_V": {"mean": -0.222, "standard_error": 0.069, "cells": 128, "mean_from_the_stack_with_no_layer": 0.042}, "r2SCAN": {"vacuum_step_hafnia_less_silica_eV": -1.768, "slab_gap_eV": 3.055, "highest_filled_state_shares": {"O": 0.94, "Si": 0.04, "Hf": 0.0, "Ca": 0.02, "Be": 0.0}, "lowest_empty_state_shares": {"O": 0.39, "Si": 0.0, "Hf": 0.61, "Ca": 0.0, "Be": 0.0}, "threshold_shift_V": 0.399, "largest_force_left_eV_per_angstrom": 0.199, "dopants": {"Be": {"effective_coordination_number": 3.04, "oxygen_bond_angstrom": 1.554, "share_of_its_oxygens_on_Si": 0.71, "share_of_its_oxygens_on_Hf": 0.29}, "Ca": {"effective_coordination_number": 4.75, "oxygen_bond_angstrom": 2.375, "share_of_its_oxygens_on_Si": 0.7, "share_of_its_oxygens_on_Hf": 0.7}}, "Si_O_Si_bridges": 39, "oxygens_on_one_Si": 17, "O_O_bonds": 0}, "structure_from_the_learned_potentials": {"cell_angstrom": [10.5, 10.5, 28.0], "elements": "O O Si O O O O Si Si O O Si O O O Si O O Si Si Si O O Si O O O Si O O Si Si O O O O O Si Si O O O Si Si O O Si O O Si O O O O O O O O O Si O Si Si O O O O Si Si O O Si Hf O O O Hf Hf O O O Hf O Hf O Hf Hf O O Hf Hf O O O O Hf O O O O Hf Hf O Hf Hf O O O O O O O O O Hf Hf Hf Hf O O O O O Hf O O Hf O O O O Hf O O O Hf Hf O O O Hf O O O Ca Be O Be Be O O O Ca O O O Be O Be Be", "tags": "1000101110101100011011011111001100111011010100010001010111100101000010001122121211112122222221222112121221121122111212221221111111121222112212211111111111111111", "positions_angstrom": [[6.21, 2.292, 10.005], [0.514, 7.755, 8.1], [7.578, 5.099, 6.138], [5.448, 2.96, 7.493], [9.87, 1.069, 11.362], [6.96, 9.418, 5.921], [8.249, 0.512, 17.051], [9.32, 4.645, 10.7], [2.512, 0.55, 9.56], [1.35, 4.02, 5.554], [9.497, 9.063, 15.333], [0.034, 3.964, 6.538], [1.258, 1.518, 9.565], [0.963, 6.174, 14.947], [3.249, 5.728, 5.784], [6.077, 6.374, 8.392], [7.47, 6.648, 5.565], [9.788, 5.953, 9.774], [10.17, 1.716, 9.917], [3.808, 7.034, 6.548], [6.734, 3.107, 11.373], [7.668, 4.296, 10.85], [5.039, 7.69, 5.72], [8.938, 1.288, 12.68], [2.731, 4.252, 11.718], [5.4, 10.258, 10.565], [5.397, 3.262, 12.286], [4.345, 6.133, 15.495], [6.71, 7.757, 7.825], [0.316, 5.029, 7.73], [5.785, 0.864, 9.518], [2.024, 7.103, 14.121], [4.504, 6.445, 7.922], [2.979, 3.756, 7.625], [9.803, 3.271, 9.856], [2.965, 0.201, 11.052], [9.878, 4.75, 12.154], [4.164, 3.02, 8.45], [6.81, 6.588, 13.97], [8.551, 10.308, 13.207], [4.05, 3.232, 5.302], [1.955, 5.856, 9.518], [5.555, 2.891, 5.886], [8.224, 9.204, 14.326], [9.461, 0.794, 8.732], [3.743, 1.508, 8.858], [9.966, 0.881, 7.203], [4.161, 8.706, 12.39], [0.534, 10.145, 6.89], [2.902, 4.169, 6.034], [2.411, 9.718, 8.63], [6.236, 6.366, 9.949], [6.595, 4.036, 5.374], [5.72, 7.04, 15.27], [0.008, 2.388, 6.926], [4.746, 0.617, 13.061], [5.022, 4.678, 15.811], [3.931, 6.449, 11.045], [7.869, 7.775, 13.663], [0.559, 6.25, 8.741], [9.084, 4.483, 5.973], [4.308, 10.175, 11.832], [1.488, 8.949, 7.544], [4.193, 4.105, 9.667], [8.576, 0.774, 6.393], [6.12, 1.372, 5.711], [6.996, 5.216, 7.674], [7.029, 0.372, 6.647], [3.113, 5.144, 10.446], [2.605, 8.134, 6.658], [6.599, 0.377, 8.272], [6.583, 7.89, 6.201], [4.045, 3.965, 18.562], [5.264, 2.355, 18.214], [6.493, 5.575, 22.69], [1.574, 0.327, 20.884], [4.142, 7.254, 18.578], [2.685, 9.074, 21.166], [7.571, 1.998, 12.203], [9.351, 3.826, 20.686], [9.611, 2.194, 13.819], [1.117, 5.454, 16.884], [9.592, 5.183, 16.808], [9.259, 3.89, 18.514], [4.051, 2.077, 22.655], [0.772, 9.342, 16.107], [0.099, 0.324, 22.272], [4.104, 0.328, 20.69], [9.3, 2.077, 22.646], [2.688, 2.077, 21.175], [7.935, 5.575, 21.162], [9.298, 5.58, 22.642], [6.495, 9.07, 22.691], [5.425, 5.45, 18.204], [1.242, 2.075, 22.698], [5.35, 0.322, 22.275], [4.102, 3.824, 20.691], [3.217, 9.079, 18.967], [5.674, 0.044, 17.309], [6.821, 3.823, 20.884], [7.22, 9.13, 17.223], [5.348, 7.322, 22.269], [6.9, 9.557, 15.218], [5.349, 3.823, 22.276], [7.937, 2.074, 21.168], [8.073, 5.56, 18.993], [0.598, 7.534, 17.326], [1.572, 3.825, 20.885], [0.67, 10.353, 17.854], [8.064, 7.285, 17.02], [9.349, 7.324, 20.679], [6.821, 0.324, 20.881], [2.952, 5.627, 19.123], [2.236, 8.539, 14.963], [1.623, 1.981, 17.021], [0.096, 3.825, 22.274], [6.691, 1.855, 16.913], [2.685, 5.577, 21.169], [1.241, 5.578, 22.692], [9.353, 0.329, 20.684], [5.799, 8.17, 18.178], [4.099, 7.322, 20.685], [6.494, 2.071, 22.695], [4.055, 0.415, 18.484], [7.648, 3.63, 17.084], [8.147, 2.111, 19.101], [9.494, 0.56, 18.631], [3.444, 6.23, 14.184], [0.831, 0.793, 15.444], [7.554, 5.412, 14.81], [3.125, 0.566, 16.733], [0.096, 7.324, 22.266], [0.075, 2.335, 18.291], [1.568, 7.325, 20.874], [4.052, 9.073, 22.641], [7.935, 9.074, 21.161], [7.05, 5.52, 16.85], [2.57, 3.887, 17.168], [6.819, 7.324, 20.873], [1.243, 9.072, 22.691], [9.518, 7.029, 18.492], [9.3, 9.076, 22.636], [4.05, 5.578, 22.646], [2.832, 2.022, 18.999], [4.466, 9.955, 15.047], [0.177, 2.048, 14.869], [8.567, 9.09, 18.889], [5.03, 2.096, 13.497], [3.796, 3.714, 12.625], [6.009, 6.214, 12.678], [1.854, 7.385, 12.573], [3.776, 3.011, 13.995], [9.717, 4.658, 14.259], [5.752, 2.138, 15.164], [0.644, 3.274, 15.711], [3.423, 6.692, 16.711], [5.523, 6.397, 11.248], [0.261, 5.374, 18.85], [4.732, 3.347, 15.108], [3.25, 7.514, 11.967]]}, "structure_after_r2SCAN": {"cell_angstrom": [10.5, 10.5, 28.0], "elements": "O O Si O O O O Si Si O O Si O O O Si O O Si Si Si O O Si O O O Si O O Si Si O O O O O Si Si O O O Si Si O O Si O O Si O O O O O O O O O Si O Si Si O O O O Si Si O O Si Hf O O O Hf Hf O O O Hf O Hf O Hf Hf O O Hf Hf O O O O Hf O O O O Hf Hf O Hf Hf O O O O O O O O O Hf Hf Hf Hf O O O O O Hf O O Hf O O O O Hf O O O Hf Hf O O O Hf O O O Ca Be O Be Be O O O Ca O O O Be O Be Be", "tags": "1000101110101100011011011111001100111011010100010001010111100101000010001122121211112122222221222112121221121122111212221221111111121222112212211111111111111111", "positions_angstrom": [[6.085, 2.334, 9.925], [0.514, 7.755, 8.1], [7.578, 5.099, 6.138], [5.448, 2.96, 7.493], [9.943, 1.006, 11.301], [6.96, 9.418, 5.921], [8.381, 0.7, 16.8], [9.314, 4.637, 10.702], [2.501, 0.559, 9.542], [1.35, 4.02, 5.554], [9.402, 9.174, 15.133], [0.034, 3.964, 6.538], [1.274, 1.552, 9.5], [1.022, 6.296, 14.968], [3.249, 5.728, 5.784], [6.077, 6.374, 8.392], [7.47, 6.648, 5.565], [9.804, 5.942, 9.786], [10.192, 1.719, 9.887], [3.808, 7.034, 6.548], [6.72, 3.099, 11.272], [7.661, 4.282, 10.767], [5.039, 7.69, 5.72], [8.863, 1.15, 12.504], [2.754, 4.265, 11.71], [5.372, 10.272, 10.525], [5.431, 3.269, 12.246], [4.333, 6.131, 15.388], [6.71, 7.757, 7.825], [0.316, 5.029, 7.73], [5.727, 0.88, 9.47], [2.056, 7.113, 14.033], [4.504, 6.445, 7.922], [2.979, 3.756, 7.625], [9.824, 3.27, 9.864], [2.941, 0.233, 11.045], [9.813, 4.722, 12.18], [4.164, 3.02, 8.45], [6.847, 6.477, 13.906], [8.381, 10.145, 12.861], [4.05, 3.232, 5.302], [1.963, 5.872, 9.509], [5.555, 2.891, 5.886], [8.133, 9.173, 14.1], [9.461, 0.794, 8.732], [3.743, 1.508, 8.858], [9.966, 0.881, 7.203], [4.152, 8.757, 12.386], [0.534, 10.145, 6.89], [2.902, 4.169, 6.034], [2.411, 9.718, 8.63], [6.258, 6.365, 9.945], [6.595, 4.036, 5.374], [5.727, 6.976, 15.15], [0.008, 2.388, 6.926], [4.757, 0.678, 13.008], [4.919, 4.692, 15.908], [3.953, 6.468, 11.018], [7.85, 7.692, 13.553], [0.559, 6.25, 8.741], [9.084, 4.483, 5.973], [4.305, 10.222, 11.798], [1.488, 8.949, 7.544], [4.188, 4.127, 9.649], [8.576, 0.774, 6.393], [6.12, 1.372, 5.711], [6.996, 5.216, 7.674], [7.029, 0.372, 6.647], [3.119, 5.162, 10.435], [2.605, 8.134, 6.658], [6.599, 0.377, 8.272], [6.583, 7.89, 6.201], [3.996, 4.091, 18.342], [5.286, 2.576, 18.034], [6.527, 5.789, 22.503], [1.608, 0.541, 20.697], [4.211, 7.43, 18.401], [2.719, 9.288, 20.978], [7.551, 1.898, 11.951], [9.385, 4.04, 20.498], [9.466, 1.926, 13.747], [1.348, 5.79, 17.03], [10.015, 5.048, 16.658], [9.37, 4.095, 18.319], [4.085, 2.291, 22.467], [0.736, 9.377, 15.829], [0.133, 0.538, 22.084], [4.138, 0.542, 20.503], [9.334, 2.291, 22.458], [2.722, 2.291, 20.987], [7.969, 5.788, 20.975], [9.332, 5.794, 22.454], [6.528, 9.284, 22.503], [5.396, 5.619, 18.255], [1.276, 2.289, 22.511], [5.384, 0.536, 22.088], [4.136, 4.038, 20.503], [3.357, 9.28, 18.766], [5.961, 0.223, 17.514], [6.854, 4.037, 20.696], [7.337, 9.298, 16.967], [5.382, 7.536, 22.081], [6.832, 9.584, 15.018], [5.383, 4.037, 22.088], [7.971, 2.288, 20.98], [8.112, 5.799, 18.802], [0.658, 7.805, 17.292], [1.605, 4.039, 20.697], [0.702, 10.6, 17.467], [8.235, 7.417, 16.838], [9.383, 7.538, 20.492], [6.855, 0.538, 20.693], [2.861, 5.843, 18.864], [2.311, 8.566, 14.834], [1.632, 2.03, 16.677], [0.13, 4.039, 22.086], [6.843, 2.077, 16.863], [2.719, 5.791, 20.981], [1.275, 5.792, 22.505], [9.387, 0.543, 20.496], [5.852, 8.107, 17.598], [4.133, 7.536, 20.497], [6.528, 2.285, 22.507], [4.158, 0.663, 18.317], [7.661, 3.92, 17.038], [8.186, 2.274, 18.886], [9.568, 0.776, 18.413], [3.458, 6.204, 14.065], [1.109, 0.635, 14.982], [7.6, 5.409, 14.852], [3.337, 0.796, 16.532], [0.13, 7.538, 22.078], [0.14, 2.514, 18.063], [1.602, 7.539, 20.686], [4.085, 9.287, 22.453], [7.969, 9.288, 20.973], [6.97, 5.808, 16.887], [2.479, 4.009, 16.993], [6.853, 7.538, 20.686], [1.277, 9.286, 22.503], [9.55, 7.307, 18.405], [9.334, 9.29, 22.448], [4.083, 5.792, 22.458], [2.892, 2.229, 18.856], [4.349, 9.896, 14.844], [0.28, 1.817, 14.469], [8.606, 9.297, 18.714], [5.099, 2.15, 13.475], [3.838, 3.735, 12.608], [6.021, 6.06, 12.644], [1.863, 7.392, 12.486], [3.85, 3.062, 13.988], [9.843, 4.639, 14.329], [5.893, 2.254, 15.098], [0.726, 3.024, 15.271], [3.43, 6.793, 16.573], [5.534, 6.346, 11.23], [0.243, 5.692, 18.839], [4.793, 3.378, 15.106], [3.272, 7.543, 11.917]]}, "run_times": ["melt and quench of 2 cells with the learned potential PET-MAD, 64 runs (160 atoms): 3,147 to 11,234 s each on 4 vCPUs (AMD EPYC, Intel Xeon).", "r²SCAN relaxation, 128 runs (160 atoms): 100 to 1,109 s each on 16 vCPUs (AMD EPYC, Intel Xeon).", "HSE06 single point, 4 runs (160 atoms): 388 to 697 s each on 16 vCPUs (AMD EPYC, Intel Xeon)."]}